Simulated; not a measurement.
{"formula": "InPO4", "space_group": "Cmcm", "property": "phonon spectrum", "method": {"name": "harmonic phonons by finite displacements in r²SCAN", "program": "The DFT code for the forces and phonopy 4.13 for the interpolation, with our own scripts for the force constants and sums", "known_error": "In our tests of r²SCAN on insulators without moments, the highest optical frequency at Γ, without any longitudinal shift, was typically 1.3% from the measured one (91 crystals) and the entropy at 298 K 1.2% (62), with nine in ten within about 6 and 4%, but one soft polar mode was 30% too low."}, "notes": ["The force constants are from frozen waves at 8 distinct wavevectors, on a superlattice that is at least 10 Å across.", "The LO–TO splitting is from Born charges and ε∞ found by perturbation theory with r²SCAN.", "The optical frequencies at Γ are without the shift of the longitudinal modes.", "The sums over the modes are given whether or not the crystal survives to each temperature, and leave out anharmonicity and thermal expansion.", "An instability between the calculated wavevectors could be missed, as could a weak one to a uniform strain.", "The Debye temperature is that of a Debye spectrum with the same mean frequency, and can lie far from the usual one, which rests on the sound waves.", "The dispersion's lines are in the reciprocal axes of the conventional cell, and run from Γ up to the wave that doubles the primitive cell. A point with * is interpolated, which is least sure for the lowest branches, and can make a real mode imaginary. At ζ = 0 the longitudinal modes have their shift for that direction.", "Wavevectors q are in the reciprocal axes of the conventional cell. After ≡ comes the shortest equivalent one.", "The remaining notes are on the crystal's structure and ground state.", "The gap in r²SCAN is typically 20 to 30% too narrow, by our tests."], "values": {"has_imaginary_modes": false, "highest_frequency_cm-1": 1202, "optical_frequencies_at_gamma_cm-1": [91, 116, 129, 165, 175, 192, 218, 228, 242, 243, 246, 300, 300, 385, 400, 426, 464, 466, 477, 527, 538, 538, 541, 638, 662, 898, 914, 940, 942, 1044, 1067, 1122, 1167], "highest_longitudinal_frequency_at_gamma_cm-1": 1202, "frequencies_at_zone_boundary_cm-1": {"q = (1, 0, 0) ≡ (0, 1, 0)": [61, 62, 97, 127, 153, 166, 173, 189, 199, 206, 219, 233, 255, 281, 288, 291, 297, 364, 449, 451, 481, 499, 516, 546, 547, 559, 650, 657, 905, 922, 960, 969, 1085, 1132, 1147, 1155], "q = (1, 0, 1/2) ≡ (0, 1, 1/2)": [69, 69, 131, 131, 153, 153, 178, 178, 200, 200, 228, 228, 269, 269, 272, 272, 335, 335, 469, 469, 474, 474, 534, 534, 548, 548, 655, 655, 913, 913, 963, 963, 1108, 1108, 1150, 1150], "q = (1/2, 1/2, 0)": [70, 80, 97, 125, 150, 172, 178, 180, 198, 209, 240, 251, 266, 288, 293, 310, 333, 372, 440, 447, 472, 502, 533, 537, 541, 558, 631, 666, 917, 928, 961, 990, 1065, 1124, 1141, 1143], "q = (0, 0, 1/2)": [77, 77, 85, 85, 127, 127, 141, 141, 216, 216, 220, 220, 275, 275, 293, 293, 410, 410, 447, 447, 469, 469, 533, 533, 539, 539, 669, 669, 906, 906, 941, 941, 1053, 1053, 1187, 1187], "q = (1/2, 1/2, 1/2)": [95, 95, 128, 128, 145, 145, 170, 170, 209, 209, 250, 250, 269, 269, 297, 297, 356, 356, 443, 443, 490, 490, 538, 538, 543, 543, 653, 653, 922, 922, 979, 979, 1071, 1071, 1158, 1158]}, "dispersion_cm-1": {"(ζ, 0, 0)": {"ζ = 0": [0, 0, 0, 91, 129, 144, 165, 175, 192, 218, 228, 242, 246, 300, 300, 324, 385, 400, 426, 464, 466, 477, 538, 538, 538, 541, 638, 662, 898, 940, 942, 1044, 1067, 1076, 1122, 1167], "ζ = 1/2*": [83, 96, 102, 120, 153, 162, 164, 172, 204, 219, 250, 266, 269, 290, 290, 301, 336, 357, 425, 461, 472, 503, 533, 536, 540, 561, 641, 655, 919, 926, 961, 1008, 1064, 1115, 1137, 1148], "ζ = 1": [61, 62, 97, 127, 153, 166, 173, 189, 199, 206, 219, 233, 255, 281, 288, 291, 297, 364, 449, 451, 481, 499, 516, 546, 547, 559, 650, 657, 905, 922, 960, 969, 1085, 1132, 1147, 1155]}, "(0, ζ, 0)": {"ζ = 0": [0, 0, 0, 91, 116, 129, 165, 175, 192, 218, 239, 242, 243, 246, 300, 335, 385, 400, 426, 466, 477, 479, 527, 538, 541, 563, 638, 662, 898, 914, 942, 963, 1044, 1122, 1167, 1169], "ζ = 1/2*": [51, 61, 92, 105, 120, 140, 174, 182, 196, 200, 222, 236, 265, 271, 295, 304, 343, 389, 450, 455, 468, 491, 521, 543, 543, 562, 630, 670, 902, 918, 956, 964, 1061, 1127, 1160, 1162], "ζ = 1": [61, 62, 97, 127, 153, 166, 173, 189, 199, 206, 219, 233, 255, 281, 288, 291, 297, 364, 449, 451, 481, 499, 516, 546, 547, 559, 650, 657, 905, 922, 960, 969, 1085, 1132, 1147, 1155]}, "(0, 0, ζ)": {"ζ = 0": [0, 0, 0, 91, 116, 133, 165, 192, 218, 218, 228, 242, 243, 246, 300, 300, 400, 419, 426, 464, 466, 477, 527, 538, 538, 541, 662, 675, 898, 914, 940, 942, 1044, 1067, 1167, 1202], "ζ = 1/4*": [42, 45, 70, 89, 119, 120, 158, 178, 207, 215, 224, 236, 253, 271, 293, 300, 403, 416, 433, 460, 466, 474, 529, 536, 537, 541, 664, 674, 900, 912, 940, 942, 1046, 1062, 1174, 1198], "ζ = 1/2": [77, 77, 85, 85, 127, 127, 141, 141, 216, 216, 220, 220, 275, 275, 293, 293, 410, 410, 447, 447, 469, 469, 533, 533, 539, 539, 669, 669, 906, 906, 941, 941, 1053, 1053, 1187, 1187]}}, "density_of_states": {"bin_width_cm-1": 100, "percent_of_modes": [7, 17, 19, 6, 11, 11, 6, 0, 0, 11, 4, 7]}, "mean_frequency_cm-1": 482, "mean_frequency_by_element_cm-1": {"In": 166, "P": 646, "O": 520}, "debye_temperature_of_the_mean_frequency_K": 924, "widest_gap_cm-1": 223, "branch_groups": [{"branches": 22, "range_cm-1": [0, 503], "kinetic_energy_percent": {"O": 64, "In": 27}}, {"branches": 4, "range_cm-1": [516, 565], "kinetic_energy_percent": {"O": 70, "P": 29}}, {"branches": 2, "range_cm-1": [630, 675], "kinetic_energy_percent": {"O": 77, "P": 21}}, {"branches": 8, "range_cm-1": [898, 1202], "kinetic_energy_percent": {"O": 70, "P": 30}}], "zero_point_energy_meV_per_atom": 89.6, "vibrational_free_energy_meV_per_atom": {"50 K": 89, "100 K": 88, "200 K": 80, "298 K": 66, "600 K": -8, "1000 K": -159}, "vibrational_entropy_J_per_K_mol_atoms": {"50 K": 1.1, "100 K": 4.1, "200 K": 10.8, "298 K": 16.7, "600 K": 30.1, "1000 K": 41.7}, "isochoric_heat_capacity_J_per_K_mol_atoms": {"50 K": 2.5, "100 K": 6.7, "200 K": 12.8, "298 K": 16.4, "600 K": 21.6, "1000 K": 23.6}, "isochoric_specific_heat_at_298_K_J_per_g_K": 0.47, "mean_on_site_force_constant_N_per_m": {"In": 264, "P": 1005, "O": 348}, "rms_displacement_along_one_axis_at_298_K_Å": {"In": 0.074, "P": 0.066, "O": 0.086}, "rms_displacement_along_one_axis_at_0_K_Å": {"In": 0.035, "P": 0.039, "O": 0.056}, "rms_displacement_by_axis_at_298_K_Å": {"In": {"a": 0.082, "b": 0.074, "c": 0.064}, "P": {"a": 0.06, "b": 0.066, "c": 0.07}, "O": {"a": 0.087, "b": 0.088, "c": 0.084}}}, "structure": {"cell": {"a": 5.334, "b": 8.029, "c": 6.813}, "sites": [["In", "4a", 0, 0, 0], ["P", "4c", 0, 0.3528, 0.25], ["O", "8f", 0, 0.2537, 0.0609], ["O", "8g", 0.239, 0.4666, 0.25]], "relaxed_in": "r²SCAN", "starting_structure": "a measured one from the Crystallography Open Database"}, "ground_state": {"method": "r²SCAN", "program": "dft", "energy_above_hull_meV_per_atom": 0, "magnetic_order": "none"}, "notes_on_the_results": {"notes": ["The zone's boundary is listed only where a wave doubles the cell. The softest mode there has 80% of its kinetic energy on In and 17% on O. In moves furthest."]}, "run_times": {"this_property": ["r²SCAN single point, 15 runs (12 atoms, 128 k-points): 9 to 18 s each on 4 vCPUs (AMD EPYC), summing to 3.7 min.", "r²SCAN single point, 60 runs: from 9 s (24 atoms, 64 k-points) to 28 s (48 atoms, 32 k-points) on 16 vCPUs (AMD EPYC), summing to 16 min.", "r²SCAN DFPT permittivity and Born charges with their ground state (12 atoms, 60 k-points, further k-points of its own for the field's response): 13 s on 16 vCPUs (AMD EPYC).", "phonopy, phonon spectrum and thermal properties from given force constants (12 atoms): 3 s on 4 vCPUs (AMD EPYC).", "phonopy, phonon density of states from given force constants (12 atoms): 2 s on 4 vCPUs (AMD EPYC).", "phonopy, phonon dispersion from given force constants (12 atoms): 2 s on 4 vCPUs (AMD EPYC).", "Together these used 4.5 vCPU-hours."]}}